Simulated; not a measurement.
{"formula": "NdIr2Si2", "space_group": "I4/mmm", "property": "Bader charges", "method": {"name": "r²SCAN, with Bader's analysis of the density", "program": "our DFT code", "known_error": "In our tests on ten compounds of lanthanides with 4f in the core, our DFT code's charge on the lanthanide was 0.03 to 0.08 e higher than VASP's, and no other element's differed by more."}, "notes": ["A Bader charge is not an oxidation state: in a salt it's usually smaller, and in an alloy it also counts how the atoms share the space.", "Our own script averages the atoms' charges, and gives any maximum of the density on a bond between two like atoms of a non-metal or metalloid to those atoms.", "Electrons between the atoms, as in an electride, count as an atom's unless the density has a maximum there.", "The values leave out spin–orbit coupling.", "The remaining notes are on the crystal's structure and ground state.", "Nd is calculated as trivalent, with its 4f electrons held in the core, so their moment and levels are left out. Its PAW file is pslibrary's, regenerated with an added f projector that was set by agreement with VASP.", "The ground state's values with spin–orbit coupling are our DFT code's without it, plus the changes that VASP finds in r²SCAN, since our DFT code can't add it with our PAW files that hold 4f electrons in the core."], "caution": "The crystal's structure or ground state is in some doubt; see the notes after the results.", "values": {"mean_charges_e": {"Nd": 1.63, "Ir": -1.52, "Si": 0.71}, "mean_basin_volumes_Å3": {"Nd": 18.0, "Ir": 21.3, "Si": 12.4}}, "structure": {"cell": {"a": 4.099, "c": 10.158}, "sites": [["Nd", "2a", 0, 0, 0], ["Ir", "4d", 0, 0.5, 0.25], ["Si", "4e", 0, 0, 0.3742]], "relaxed_in": "r²SCAN", "starting_structure": "a calculated one from the Materials Project"}, "ground_state": {"method": "r²SCAN", "program": "our DFT code", "energy_above_hull_meV_per_atom": 0, "magnetic_order_without_4f_moments": "none"}, "notes_on_the_results": {"notes": ["The remaining notes are on the crystal's structure and ground state.", "Learned potentials relaxed some other structures of this formula and put them higher, and DFT didn't calculate them, so one may still be lower."]}, "run_times": {"this_property": ["Our DFT code, r²SCAN single point with Bader charges (5 atoms, 1,125 k-points): 24 s on 4 vCPUs (AMD EPYC)."]}}